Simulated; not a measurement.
{"formula": "Tl3Ho2TmSe6", "space_group": "C2/m", "property": "band gap", "method": {"name": "HSE06, without phonons or spin–orbit coupling, but for the values that name the coupling", "program": "our DFT code", "known_error": "In our tests on six semiconductors with 4f electrons in the core, HSE06's gap was narrower than the measured one, mostly an edge of absorption, by 0.35 eV on average and by up to 0.6."}, "notes": ["HSE06's band edges were sought on its k-mesh, at points where the ground state's bands lie at or near their edges, and where its own levels pointed to a narrower gap. So a place that symmetry doesn't fix is usually taken from those bands, and is only rough.", "Real 4f levels can lie within the gap, and absorb light below it.", "Coordinates of k are in the reciprocal axes of the conventional cell.", "The remaining notes are on the crystal's structure and ground state.", "Ho and Tm are calculated as trivalent, with their 4f electrons held in the core, so those moments and levels are left out. Their PAW files are pslibrary's, regenerated with an added f projector that was set by agreement with VASP.", "Tm's empty 4f level may really lie below the conduction band, and narrow the gap.", "The ground state's values with spin–orbit coupling are our DFT code's without it, plus the changes that VASP finds in r²SCAN, since our DFT code can't add it with our PAW files that hold 4f electrons in the core."], "caution": "The crystal's structure or ground state is in some doubt; see the notes after the results.", "structure": {"cell": {"a": 7.096, "b": 12.292, "c": 8.054, "beta": 107.08}, "sites": [["Tl", "2a", 0, 0, 0], ["Tl", "4g", 0, 0.3328, 0], ["Ho", "4h", 0, 0.1666, 0.5], ["Tm", "2d", 0, 0.5, 0.5], ["Se", "4i", 0.2371, 0, 0.7044], ["Se", "8j", 0.2336, 0.3344, 0.7038]], "relaxed_in": "r²SCAN+rVV10", "starting_structure": "a calculated one from the Alexandria database"}, "values": {"band_gap_eV": 1.64, "gap_type": "indirect", "valence_top_at": "zone-boundary point k = (0, 0, 0.5)", "conduction_bottom_at": "near k = (0.11, 1, −0.04)", "least_direct_gap_eV": 2.16, "least_direct_gap_at": "zone-boundary point k = (0, 0, 0.5)", "band_gap_with_spin_orbit_eV": 1.51, "least_direct_gap_with_spin_orbit_eV": 1.92}, "ground_state": {"method": "r²SCAN+rVV10", "program": "our DFT code", "energy_above_hull_meV_per_atom": 0, "band_gap_eV": 1.39, "band_gap_with_spin_orbit_eV": 1.26, "magnetic_order_without_4f_moments": "none"}, "notes_on_the_results": {"notes": ["The gap with spin–orbit coupling is HSE06's, less the 0.13 eV that the coupling takes from the gap in VASP's r²SCAN on this structure. That is only an estimate, and may be too wide, since VASP's band edges weren't searched for. The least direct gap with it is estimated in the same way. The coupling can't be added in our DFT code, since our PAW files with 4f electrons in the core are only scalar-relativistic.", "The remaining notes are on the crystal's structure and ground state.", "The ground state's band edges weren't searched for again with spin–orbit coupling, so its gap with that may be too wide."]}, "run_times": {"this_property": ["Our DFT code, HSE06 single point with band energies (12 atoms, 48 k-points, bands at 5 k-points): 6.9 min on 16 vCPUs (Intel Xeon)."]}}